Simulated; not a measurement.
{"material": "amorphous Si₆₈Al₃₂ oxynitride with 49% N", "family": "silicate glasses and oxynitrides", "design": {"base": "Si", "second": "Al", "second_percent": 32, "third": null, "third_percent": 0, "fourth": null, "fourth_percent": 0, "nitrogen": 49}, "nominal_atomic_percent": {"Al": 12.91, "N": 29.23, "O": 30.42, "Si": 27.44}, "method": "One cell of this glass, which learned potentials quenched from the melt and DFT then relaxed. One cell's values scatter about the glass's. Springs kept the hot anions from pairing. So fast a quench leaves more disorder than a real glass has, and the composition may really crystallise or unmix. VASP then calculated the cells in r²SCAN+rVV10 at one k-point, without spin. A cell counts as relaxed if no force is over 0.15 eV/Å. A learned potential proposes how the ions follow a strain or a field, and directions in which it slides are pinned. That can leave one cell's modulus a fifth too high. The moduli are Voigt's averages, an upper bound. Neighbours are counted within 1.32 times the cation's usual distance to its three nearest anions, and their means are over the cations. The mean bond length averages each kind of bond's median. The formation energy is from the elements' crystals and molecules, whose runs had their own cutoff and k-meshes, with no correction. The electrons' responses are plain r²SCAN's. The spectrum is of independent electrons on a finer mesh, with the empty bands raised by HSE06's shift. Tauc's line is fitted where α is 30,000 to 200,000 per cm, and no gap is given where it ends well below the cells' lowest transitions. The index is at 633 nm, from ε∞ in a finite field, with that spectrum's dispersion.", "check_against_measurements": {"summary": "Against measurements on dense films and bulk glasses of oxides and oxynitrides, this method's mean error, and its root-mean-square error in a change, were: density 1% low and 5% (45 cases); Young's modulus 18% low and 21% (29 cases); index 1% high and 3% (34 cases); dielectric constant κ 3% low and 37% (76 cases); Tauc gap 13% low and 23% (31 cases, and 1 with no value). Over amorphous materials of all sorts, they were 1% high and 2% for 50 bond lengths, and 1% high and 13% for 53 coordination numbers. No formation energy or thermal conductivity was compared.", "properties": {"density": {"bar": "met", "least_change_taken_as_resolved": "12%"}, "Young's modulus": {"bar": "missed, with an error in a change of 21% (23% among films), against a bar of 11% and 64% for predicting no change", "least_change_taken_as_resolved": "26%"}, "refractive index": {"bar": "missed, with an error in a change of 4.1% among films, against a bar of 3.5% and 19% for predicting no change", "least_change_taken_as_resolved": "7%"}, "dielectric constant κ": {"bar": "missed, with an error in a change of 37% (45% among films), against a bar of 15% and 90% for predicting no change", "least_change_taken_as_resolved": "45%"}, "Tauc gap": {"bar": "missed, with an error in a change of 23%, against a bar of 9% and 39% for predicting no change", "least_change_taken_as_resolved": "26%"}, "mean bond length": {"bar": "missed, with an error in a change of 2.7% among films, against a bar of 2% and 22% for predicting no change", "least_change_taken_as_resolved": "4%"}, "mean coordination number": {"bar": "missed, with an error in a change of 13% (15% among films), against a bar of 10% and 69% for predicting no change", "least_change_taken_as_resolved": "17%"}}}, "atoms_in_the_cell": {"Al": 12, "N": 28, "O": 30, "Si": 27}, "density_g_per_cm3": 2.957, "youngs_modulus_gpa": 190.884, "mean_coordination": 4.103, "mean_bond_length_angstrom": 1.74, "formation_energy_ev_per_atom": -2.032, "static_dielectric_constant": 7.644, "refractive_index": 1.819, "tauc_gap_ev": 4.955, "bulk_modulus_gpa": 132.644, "shear_modulus_gpa": 75.739, "electronic_dielectric_constant": 3.24, "hse06_gap_between_levels_at_gamma_ev": 4.495, "failures": [], "structure_from_the_learned_potential": {"cubic_cell_side_angstrom": 10.325, "positions_angstrom": {"Al": [[3.102, 8.465, 8.911], [10.192, 2.622, 0.816], [9.55, 5.407, 2.976], [7.878, 3.797, 1.544], [4.372, 9.629, 4.534], [7.497, 6.757, 0.991], [8.917, 8.576, 6.51], [0.118, 1.287, 8.772], [1.115, 4.542, 9.362], [6.263, 4.94, 3.959], [8.639, 4.587, 9.071], [2.697, 3.863, 6.892]], "N": [[7.421, 7.983, 9.865], [4.514, 7.242, 9.354], [8.199, 7.249, 5.362], [0.623, 6.301, 1.97], [0.342, 1.306, 4.255], [3.433, 10.085, 9.93], [5.124, 0.886, 5.068], [3.792, 8.692, 2.978], [0.627, 8.946, 2.996], [8.649, 7.251, 2.493], [0.78, 1.026, 7.067], [9.965, 8.373, 0.248], [8.407, 9.77, 3.804], [3.076, 5.212, 5.658], [2.451, 4.757, 3.311], [6.36, 8.624, 3.319], [8.824, 0.417, 9.207], [5.922, 0.984, 2.468], [2.421, 10.06, 4.768], [4.669, 8.28, 5.77], [5.484, 9.318, 8.227], [3.787, 2.226, 0.636], [2.268, 7.278, 4.676], [6.961, 4.7, 5.643], [5.734, 6.719, 1.461], [2.59, 3.82, 8.642], [5.01, 6.278, 3.998], [6.089, 1.136, 9.975]], "O": [[2.885, 2.368, 4.019], [5.08, 3.479, 3.804], [7.302, 2.419, 4.335], [8.011, 5.16, 0.33], [4.311, 1.269, 7.835], [10.198, 3.234, 9.385], [1.948, 4.26, 0.656], [6.505, 2.294, 6.804], [2.235, 0.691, 2.189], [9.774, 3.814, 2.008], [10.229, 5.771, 9.296], [1.249, 3.398, 6.008], [0.02, 9.318, 5.622], [7.741, 3.071, 8.877], [3.157, 6.468, 1.262], [8.453, 2.164, 0.806], [4.562, 4.704, 10.294], [2.356, 9.108, 7.392], [0.078, 5.455, 4.541], [7.913, 9.897, 1.236], [4.034, 3.053, 6.091], [1.092, 1.366, 0.081], [6.204, 3.318, 1.394], [9.779, 8.09, 7.937], [6.47, 7.172, 7.368], [7.74, 4.85, 2.992], [1.785, 7.373, 9.255], [7.401, 9.485, 6.475], [9.066, 2.712, 6.183], [8.41, 5.508, 7.639]], "Si": [[5.005, 1.805, 6.495], [7.557, 6.061, 6.43], [7.712, 1.675, 9.66], [0.194, 7.429, 9.211], [2.66, 0.888, 0.614], [5.491, 1.941, 1.046], [1.989, 1.112, 3.742], [3.501, 3.841, 4.366], [3.901, 6.818, 5.181], [8.528, 9.284, 10.167], [1.502, 9.935, 6.366], [5.1, 7.547, 2.816], [2.043, 5.473, 1.852], [7.909, 8.041, 3.875], [0.234, 2.164, 5.854], [1.664, 5.681, 4.574], [4.853, 0.324, 9.059], [7.109, 10.023, 2.619], [2.219, 8.61, 3.638], [10.031, 10.005, 4.055], [7.531, 3.101, 5.836], [10.205, 7.807, 1.876], [3.381, 3.655, 10.114], [5.998, 8.725, 6.704], [4.52, 6.274, 0.395], [5.828, 1.891, 3.905], [6.021, 7.862, 8.964]]}}, "structure_relaxed_by_dft": {"cubic_cell_side_angstrom": 10.315, "positions_angstrom": {"Al": [[3.106, 8.446, 8.902], [10.185, 2.625, 0.819], [9.535, 5.409, 2.982], [7.867, 3.796, 1.553], [4.379, 9.622, 4.512], [7.496, 6.748, 0.988], [8.916, 8.572, 6.506], [0.112, 1.291, 8.756], [1.11, 4.537, 9.358], [6.252, 4.94, 3.957], [8.632, 4.586, 9.061], [2.697, 3.87, 6.888]], "N": [[7.423, 7.965, 9.854], [4.517, 7.224, 9.343], [8.196, 7.249, 5.358], [0.625, 6.293, 1.976], [0.34, 1.312, 4.249], [3.437, 10.063, 9.924], [5.127, 0.878, 5.061], [3.787, 8.684, 2.971], [0.617, 8.936, 2.998], [8.64, 7.241, 2.484], [0.784, 1.034, 7.055], [9.963, 8.369, 0.248], [8.399, 9.762, 3.792], [3.077, 5.226, 5.667], [2.439, 4.743, 3.328], [6.35, 8.619, 3.316], [8.817, 0.416, 9.195], [5.914, 0.979, 2.463], [2.418, 10.05, 4.768], [4.665, 8.283, 5.764], [5.492, 9.311, 8.217], [3.775, 2.218, 0.642], [2.262, 7.275, 4.672], [6.944, 4.701, 5.646], [5.732, 6.71, 1.459], [2.584, 3.813, 8.638], [5.003, 6.277, 3.998], [6.076, 1.147, 9.959]], "O": [[2.898, 2.354, 3.982], [5.08, 3.48, 3.807], [7.305, 2.417, 4.331], [8.002, 5.15, 0.33], [4.294, 1.265, 7.823], [10.186, 3.228, 9.373], [1.939, 4.242, 0.664], [6.492, 2.297, 6.796], [2.228, 0.665, 2.185], [9.759, 3.815, 2.015], [10.214, 5.766, 9.294], [1.263, 3.4, 5.986], [0.021, 9.316, 5.617], [7.732, 3.074, 8.859], [3.164, 6.439, 1.271], [8.445, 2.171, 0.803], [4.566, 4.687, 10.276], [2.35, 9.097, 7.394], [0.067, 5.455, 4.553], [7.894, 9.891, 1.225], [4.019, 3.046, 6.071], [1.09, 1.367, 0.077], [6.195, 3.319, 1.406], [9.78, 8.086, 7.927], [6.469, 7.166, 7.356], [7.729, 4.857, 2.997], [1.792, 7.353, 9.251], [7.405, 9.486, 6.46], [9.062, 2.721, 6.188], [8.413, 5.508, 7.631]], "Si": [[4.994, 1.798, 6.484], [7.555, 6.059, 6.424], [7.702, 1.675, 9.644], [0.197, 7.423, 9.206], [2.655, 0.874, 0.612], [5.483, 1.943, 1.045], [1.986, 1.107, 3.734], [3.494, 3.826, 4.376], [3.897, 6.816, 5.186], [8.52, 9.277, 10.149], [1.507, 9.934, 6.362], [5.094, 7.538, 2.808], [2.04, 5.456, 1.865], [7.903, 8.031, 3.87], [0.237, 2.168, 5.842], [1.656, 5.68, 4.588], [4.848, 0.322, 9.048], [7.102, 10.015, 2.616], [2.211, 8.604, 3.634], [10.02, 10.001, 4.05], [7.524, 3.108, 5.835], [10.197, 7.798, 1.874], [3.377, 3.645, 10.107], [5.998, 8.726, 6.688], [4.519, 6.257, 0.393], [5.829, 1.891, 3.898], [6.02, 7.852, 8.955]]}}, "run_times": ["melt and quench on the learned potential PET-MAD-S 1.6 (with VASP's single points, to correct its pressure), 6 runs (97 to 99 atoms): 4,753 to 5,066 s each on 4 vCPUs (AMD EPYC).", "r²SCAN+rVV10 relaxation in VASP, 6 runs (97 to 99 atoms): 176 to 329 s each on 16 vCPUs (AMD EPYC, Intel Xeon).", "r²SCAN response to a field in VASP, 4 runs (97 to 99 atoms): 498 to 886 s each on 16 vCPUs (AMD EPYC, Intel Xeon).", "r²SCAN+rVV10 force constants in VASP, 4 runs (97 to 99 atoms): 379 to 539 s each on 16 vCPUs (Intel Xeon).", "r²SCAN+rVV10 elastic constants in VASP, 6 runs (97 to 99 atoms): 579 to 1,111 s each on 16 vCPUs (AMD EPYC, Intel Xeon).", "HSE06 levels in VASP, 4 runs (97 to 99 atoms): 62 to 127 s each on 16 vCPUs (AMD EPYC, Intel Xeon).", "r²SCAN optical spectrum in VASP, 4 runs (97 to 99 atoms): 358 to 526 s each on 16 vCPUs (AMD EPYC)."]}